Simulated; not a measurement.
{"title": "Selective deposition: Ru(tmm)(CO)₃ [tricarbonyl(trimethylenemethane)ruthenium] on a layer of the inhibitor AcOH [acetic acid] on amorphous WO₃ with 4.1 OH per nm² (a model of tungsten's native oxide)", "layer": {"each_molecule_binds_by": "AcOH + OH* → C₂H₃O₂* + H₂O", "molecules_in_the_full_cell": 5, "molecules_per_nm2": 3.4, "note": "The layer is taken as given here, whether or not it would form and last at a process's temperature."}, "notation": "A star marks what is bound to the surface, and an inhibitor's group is written as its formula in square brackets.", "series": [{"series": "Selective deposition: Ru(tmm)(CO)₃ [tricarbonyl(trimethylenemethane)ruthenium] on a layer of AcOH [acetic acid] on each surface", "what_changes": "the surface"}, {"series": "Selective deposition: each precursor on a layer of AcOH [acetic acid] on amorphous WO₃ with 4.1 OH per nm² (a model of tungsten's native oxide)", "what_changes": "the precursor"}, {"series": "Selective deposition: Ru(tmm)(CO)₃ [tricarbonyl(trimethylenemethane)ruthenium] on a layer of each inhibitor on amorphous WO₃ with 4.1 OH per nm² (a model of tungsten's native oxide)", "what_changes": "the inhibitor"}], "method": {"slab": "The slab is a free film of fixed area, which a learned potential quenched from the melt, gave three split water molecules on top, and annealed. r²SCAN+rVV10 then relaxed it, and found no lower form in three anneals of 2 ps from 700 K. Its lower part is held, and its back is bare. Learned potentials proposed the layer's packing. For this record DFT relaxed all but the 41 held atoms of the slab's 130 (W₂₄C₁₀H₁₆O₈₀), in a periodic cell of 13.00 by 13.00 Å at 120° (1.46 nm²) that is 30 Å high. Those atoms and that height are the full layer's.", "dft": "Plane-wave PAW DFT in our DFT code, with a cutoff of 540 eV (around which the plane waves fade out), the Γ point alone, Gaussian smearing of 0.01 eV and a dipole correction. Each gas is one molecule in a box, at the same cutoff. Structures were converged on r²SCAN+rVV10's own forces, to 0.05 eV/Å, or at worst 0.1, unless a doubt says otherwise, by our optimiser, in which a learned potential only chooses the next point. Each energy is then a single point with a search for lower electronic states, magnetic ones included. The values in HSE06-D3(BJ), optB88-vdW and rev-vdW-DF2 are such single points on r²SCAN+rVV10's structures, and not those methods' own minima or saddles. VASP 6.6.1 repeated r²SCAN+rVV10's single points, with its own PAW datasets and a cutoff of 600 eV.", "search": "The structures were proposed by the potential PET-MAD (PET-MAD-S 1.6, learned from r²SCAN without spin), with D3(BJ) added. For binding, the whole precursor was dropped on the layer from up to 32 starts, and the lowest were briefly annealed with the layer. A reaction's own start counts as bound too, unless the potential's way in to it has a hump that would hinder it. A lower start behind such a hump is noted, or listed as a reaction if it binds by over 1.8 eV. Each search's energies count from the lowest, in DFT, of a few forms of the layer alone, among them any lower one that it had itself made. These reactions were searched, unless a note says otherwise: the sort that is fastest on the clean face and up to two others, at the roomiest places that the layer leaves, and the likeliest of a few sorts of attack on the inhibitor. For each, the precursor was lowered into the layer from up to 32 starts, held with its bonds half made, and annealed. The lowest structures were climbed to saddles, or scanned along those bonds. Where the top was low, the precursor was also drawn back out by stages, to look for a higher point on its way in. DFT then converged the best path's top and its products, but didn't follow the path between them. A saddle has a negative curvature in DFT along the reacting bonds, and may have soft unstable motions besides. Where none was reached, the top is a structure that springs held, without the springs' energy, which can lie above or below the true saddle. Where the way in has a top too, the values are for the one whose free energy at 500 K is estimated to be higher, and each rate takes whichever is higher by its own method and temperature. A second learned potential also annealed some of the best structures, and its structure is used where DFT found that clearly lower. A lower pose or path, or another reaction altogether, may exist.", "warnings": "The optimiser's points go through the program's interface for dynamics, which can warn of a trajectory's energy whenever the search jumps to an unrelated structure. A real change of electronic state at a given structure shows against its single point, and is then listed as a doubt.", "states": "All of these are r²SCAN+rVV10's, unless a key names another method. An atom's number is its place in the cell, and a bonded neighbour is any atom within about 1.3 times the sum of the covalent radii, which at a saddle can be a mere contact. Energies count from the surface before the step, with any arriving gas far away. A slab's gap and edges are those of the whole thin slab at its k-points, surface states and underside included, so they aren't the material's own. The dipole is the whole cell's, and is positive where its positive end is on top. The room above a site is the mean distance to the inhibitors' nearest heavy atom from points 1.5, 3 and 4.5 Å above it, each counted up to 6 Å. Positions are those of the precursor and the atoms that hold it, with the vacuum along +z.", "rates": "Rates are by transition-state theory, from each named method's energies on r²SCAN+rVV10's structures, with a value for each temperature. The spread is the range of the methods' logarithms. rev-vdW-DF2 and optB88-vdW are close kin, so their agreement shows little. Gases are ideal, with their translation, rigid rotation, symmetry number and spin. Estimated vibrations come from a rule of ours, which turns a gas's rigid motions into soft vibrations and is fitted to calculated ones, so their prefactors are only typical ones. On 919 calculated states, most of them outside that fit, it misses the free energy's thermal part by 12% on average (about 13-fold in a rate at 280 °C), and by far more with bulky ligands, so it's shifted to match a like calculated state where there is one. For a bulky precursor that is bonded or reacting on an insulator's layer, that shift instead comes from fits of ours to how tightly its structure is held, made on about 4,000 calculated states. With each face left out in turn, they miss those states' thermal part by 5% on average (about threefold in a rate at 250 °C). They're less sure in the most crowded states, and at a top that is no saddle. Every site is taken to cover 0.2 nm², to match the calculated one, to ignore its neighbours and to trap each molecule that strikes it while it's empty. Desorption follows from that by detailed balance. “At once” marks a constant over kT/h, about 10¹³ s⁻¹, where this theory fails and no spread is given. A reaction's rate is how fast an unreacted site is converted for good, if that were its only reaction. A product can fall back until its by-product leaves, or until a further step uses it up, which is assumed to take a second. Only the time that a site spends unreacted is counted, so a rate can exceed that step's. The rate includes the wait for a molecule, so it can't exceed the collisions, and methods that all reach that limit may still differ on the barrier. Tunnelling, other conformers and a weakly bound molecule's free gliding are left out, so the spread isn't the whole error. These are single steps on an ideal face, and not rates of growth."}, "known_errors": ["This method's transition states missed our check against measurements: r²SCAN+rVV10 put 18 of 19, mostly of small molecules on silicon and metals, lower against the gas than experiments do, and was off by 0.38 eV on average (76% of their mean size, or 3.7 decades in a rate at 250 °C), and rev-vdW-DF2 by 0.30 eV (59%). A second check judged r²SCAN+rVV10's mean errors by pass marks that we fixed beforehand. Its measurements are mostly of small molecules, and its desorptions mostly of weakly bound ones, near 200 K. The 55 free-energy barriers to desorption from metals were 22% off, mostly too high, which passes, but is no better than guessing one value for all (rev-vdW-DF2 was 30% off, mostly too low, and misses). Without Au and Ag r²SCAN+rVV10's error is 32%, which would miss. The 31 on bare oxides and graphite were 18% off, which passes (rev-vdW-DF2 was 29% off, and misses). The 20 prefactors of desorption were 1.5 decades off, mostly too high, which only just passes, but is no better than guessing one value for all. The 16 free-energy barriers to a first reaction on metals were 26% off, mostly too low, which misses (rev-vdW-DF2 was 26% off, mostly too low, and misses). The 14 free-energy barriers to a layer's decomposition on metals were 51% off, mostly too high, which misses, and is no better than guessing one value for all (rev-vdW-DF2 was 50% off, and misses). The worst was four times too high, in a perfect layer that left its fragments no free site, and 3 more layers gave no value. The 10 chances that a precursor reacts at a collision were 4.2 decades off, too high in 8, which misses, and is no better than guessing one value for all (rev-vdW-DF2 was 4.0 decades off, too high in 8, and misses). About half of those references are our estimates from the dose that saturates a face, whereas the calculation is for its best site. The 12 chances that H₂ or CH₄ reacts at a collision with a metal were 1.6 decades off, too high in 12, which passes (rev-vdW-DF2 was 1.0 decades off, too high in 10, and passes). The 43 full layers' densities were 27% off, which misses. On metals the outcome was right for 42 of 43 molecules that react on heating, and 18 of 27 that leave whole, which misses. Another 5 of its slowest cases hadn't ended. No rate was checked for a precursor of Mo, Ru or Hf, on a native oxide, or for any precursor on a layer.", "The layer is one packing in a small periodic cell, on an ideal slab, and a missing molecule repeats in every cell. A real layer has a range of gaps, and boundaries and dirt, and can spread aside to make room. A co-reactant can also change it, as by hydrolysing a silane's remaining ligands. So these numbers don't say whether a real film grows. No barrier in a layer has been checked against a measurement.", "Forty cases on layers were searched again, from another seed and with twice the effort. In r²SCAN+rVV10, 76 bound states moved by 0.06 eV on average (5% of the binding), and three were lower by 0.2 to 0.9 eV. 126 reactions' tops moved by 0.15 eV (13% of their mean distance from the gas's level): 12 were lower by 0.2 to 1.3 eV, and 14 higher by 0.2 to 1.0. So the fastest rate at 250 °C moved over a hundredfold on 17 of 75 faces. Both searches share their potentials and their rules for sites, and can miss the same path.", "Outside the rates, energies are electronic ones, extrapolated to no smearing, with no zero-point, thermal or entropy terms and no spin–orbit coupling. They hold for this slab and coverage, and the slab's size wasn't varied for this case.", "These are calculated steps on ideal slabs, and no forecast of whether or where a film grows, even where the methods agree. A rule that we built on such steps called 22 of 50 published cases of selective deposition rightly (44%), where always saying “no selectivity” gets 25."], "doubts": ["This is one patch of 1.5 nm² of one glass, whose sites differ from each other and from other patches'. All of its W is W(VI), where a real native oxide has lower oxides and the metal beneath it, which can take or give electrons."], "on_the_full_layer": {"doubts": ["Some of these results are doubtful; see the notes after them."], "the_layer_alone": {"room_above_the_roomiest_site_Å": 4.5, "gap_eV": {"r²SCAN+rVV10": 2.03, "HSE06-D3(BJ)": 3.08}, "band_edges_from_the_vacuum_eV": {"r²SCAN+rVV10": {"highest_filled": -7.12, "lowest_empty": -5.1}, "HSE06-D3(BJ)": {"highest_filled": -7.99, "lowest_empty": -4.91}}, "dipole_e_Å": 0.57}, "binding": {"value": {"quantity": "adsorption energy of the whole precursor, which is negative where it binds", "eV": {"r²SCAN+rVV10": -0.78, "HSE06-D3(BJ)": -0.87, "optB88-vdW": -0.97, "rev-vdW-DF2": -0.64, "r²SCAN+rVV10 in VASP": -0.79}, "agreement": "The slab's 4 methods with dispersion agree on the sign, and span 0.33 eV, or 42% of r²SCAN+rVV10's value."}, "held_by": "no bond or hydrogen bond, going by distances", "shortest_distances_Å": {"its H to the face's O": 2.23}, "height_of_its_Ru_above_the_undisturbed_layer's_highest_heavy_atom_Å": 0.8, "bader_charge_of_the_bound_molecule_e": 0.02, "notes": ["HSE06-D3(BJ)'s values are less sure, since the program warned of the bound precursor and the layer alone (dispersion reference change)."]}, "reactions": [{"sort": "addition of the face's O–H to its tmm ligand and its Ru", "equation": "O–H* + Ru(tmm)(CO)₃ → O–Ru(CO)₃(tmm·H)*", "outcome": "DFT converged a saddle. On the way in between the inhibitors, the potential found no hump that lay above both its own top of the reaction and a level 1.1 eV under the gas.", "doubts": ["Some of these results are doubtful; see the notes after them."], "values": [{"quantity": "energy of the saddle, from the layer and the gas apart", "eV": {"r²SCAN+rVV10": 0.74, "HSE06-D3(BJ)": 0.85, "optB88-vdW": 0.52, "rev-vdW-DF2": 0.9, "r²SCAN+rVV10 in VASP": 0.73}, "agreement": "The slab's 4 methods with dispersion agree on the sign, and span 0.38 eV, or 51% of r²SCAN+rVV10's value."}, {"quantity": "barrier, from the bound precursor to the saddle", "eV": {"r²SCAN+rVV10": 1.52, "HSE06-D3(BJ)": 1.72, "optB88-vdW": 1.48, "rev-vdW-DF2": 1.54, "r²SCAN+rVV10 in VASP": 1.52}, "agreement": "The slab's 4 methods with dispersion span 0.24 eV, or 16% of r²SCAN+rVV10's value."}, {"quantity": "that top less the same reaction's on the clean face, each from its own reactants apart, in its own cell and at its own best site, which needn't be the same one", "eV": {"r²SCAN+rVV10": 0.52, "HSE06-D3(BJ)": 0.67, "optB88-vdW": 0.39, "rev-vdW-DF2": 0.55}, "agreement": "The slab's 4 methods with dispersion agree on the sign, and span 0.28 eV, or 54% of r²SCAN+rVV10's value."}, {"quantity": "reaction energy with all the products on the surface, from the layer and the gas apart", "eV": {"r²SCAN+rVV10": 0.26, "HSE06-D3(BJ)": 0.47, "optB88-vdW": 0.12, "rev-vdW-DF2": 0.59, "r²SCAN+rVV10 in VASP": 0.28}, "agreement": "The slab's 4 methods with dispersion agree on the sign, and span 0.47 eV, or 181% of r²SCAN+rVV10's value."}], "notes": ["HSE06-D3(BJ)'s values are less sure, since the program warned of the reaction's top, the products on the surface and the layer alone (dispersion reference change)."], "states": [{"state": "the reaction's top", "energy_eV": 0.74, "lengths_Å": {"H95–C132": 1.39, "Ru131–O94": 3.37, "O94–H95": 1.31, "Ru131–C132": 2.36}, "height_of_its_Ru_above_the_undisturbed_layer's_highest_heavy_atom_Å": 0.1, "bonded_neighbours_Å": {"O94": "W24 1.92, W54 2.13", "H95": "C132 1.39", "Ru131": "C146 1.89, C142 1.92, C144 1.92, C133 2.07, C134 2.25, C135 2.25, C132 2.36", "C132": "H137 1.09, H136 1.09, H95 1.39, C133 1.47, Ru131 2.36"}, "bader_charges_e": {"O94": -1.14, "H95": 0.41, "Ru131": 0.94, "C132": -0.28}, "gap_eV": {"r²SCAN+rVV10": 2.12, "HSE06-D3(BJ)": 3.0}, "dipole_e_Å": 1.07}, {"state": "the products on the surface", "energy_eV": 0.26, "lengths_Å": {"H95–C132": 1.09, "Ru131–O94": 2.14, "O94–H95": 2.61, "Ru131–C132": 3.22}, "height_of_its_Ru_above_the_undisturbed_layer's_highest_heavy_atom_Å": -0.3, "other_changes_among_the_surface's_own_bonds": "W24–O98 formed, and W54–O94 parted", "bonded_neighbours_Å": {"O94": "W24 1.78, Ru131 2.14", "H95": "C132 1.09", "Ru131": "C146 1.86, C144 1.91, C142 1.94, C135 2.22, C133 2.25, C134 2.31, O94 2.14", "C132": "H136 1.08, H95 1.09, H137 1.09, C133 1.49"}, "bader_charges_e": {"O94": -0.95, "H95": 0.05, "Ru131": 1.07, "C132": 0.05}, "gap_eV": {"r²SCAN+rVV10": 1.97, "HSE06-D3(BJ)": 2.67}, "dipole_e_Å": 1.06}], "notes_on_the_results": {"doubts": ["Its saddle wasn't followed down to the reactants and the products."]}}, {"sort": "loss of its CO to the gas", "equation": "Ru(tmm)(CO)₃ → Ru(tmm)(CO)₂* + CO"}, {"sort": "an attack at a lone pair of the inhibitor's O", "equation": "[C₂H₃O₂]* + Ru(tmm)(CO)₃ → [C₂H₃O₂]Ru(tmm)(CO)₂* + CO", "outcome": "DFT converged a saddle. On the way in between the inhibitors, the potential found no hump that lay above both its own top of the reaction and a level 1.1 eV under the gas.", "doubts": ["Some of these results are doubtful; see the notes after them."], "values": [{"quantity": "energy of the saddle, from the layer and the gas apart", "eV": {"r²SCAN+rVV10": 1.23, "HSE06-D3(BJ)": 1.22, "optB88-vdW": 0.98, "rev-vdW-DF2": 1.38, "r²SCAN+rVV10 in VASP": 1.23}, "agreement": "The slab's 4 methods with dispersion agree on the sign, and span 0.40 eV, or 33% of r²SCAN+rVV10's value."}, {"quantity": "barrier, from the bound precursor to the saddle", "eV": {"r²SCAN+rVV10": 2.01, "HSE06-D3(BJ)": 2.09, "optB88-vdW": 1.95, "rev-vdW-DF2": 2.02, "r²SCAN+rVV10 in VASP": 2.02}, "agreement": "The slab's 4 methods with dispersion span 0.14 eV, or 7% of r²SCAN+rVV10's value."}, {"quantity": "reaction energy with all the products on the surface, from the layer and the gas apart", "eV": {"r²SCAN+rVV10": 0.78, "HSE06-D3(BJ)": 0.79, "optB88-vdW": 0.58, "rev-vdW-DF2": 0.96, "r²SCAN+rVV10 in VASP": 0.78}, "agreement": "The slab's 4 methods with dispersion agree on the sign, and span 0.38 eV, or 49% of r²SCAN+rVV10's value."}, {"quantity": "reaction energy with its last product in the gas, from the layer and the gas apart", "eV": {"r²SCAN+rVV10": 0.93, "HSE06-D3(BJ)": 0.95, "optB88-vdW": 0.77, "rev-vdW-DF2": 1.09, "r²SCAN+rVV10 in VASP": 0.93}, "agreement": "The slab's 4 methods with dispersion agree on the sign, and span 0.32 eV, or 34% of r²SCAN+rVV10's value."}], "notes": ["HSE06-D3(BJ)'s values are less sure, since the program warned of the reaction's top, the products on the surface, the surface without what leaves and the layer alone (dispersion reference change)."], "states": [{"state": "the reaction's top", "energy_eV": 1.23, "lengths_Å": {"Ru131–O112": 2.68, "Ru131–C142": 2.89}, "height_of_its_Ru_above_the_undisturbed_layer's_highest_heavy_atom_Å": 0.5, "bonded_neighbours_Å": {"O112": "C111 1.21", "Ru131": "C146 1.87, C144 1.88, C133 2.07, C135 2.13, C134 2.26, C132 2.29", "C142": "O143 1.13"}, "bader_charges_e": {"O112": -1.21, "Ru131": 0.89, "C142": 1.16}, "gap_eV": {"r²SCAN+rVV10": 0.29, "HSE06-D3(BJ)": 0.92}, "dipole_e_Å": 0.45}, {"state": "the products on the surface", "energy_eV": 0.78, "lengths_Å": {"Ru131–O112": 2.16, "Ru131–C142": 4.22}, "height_of_its_Ru_above_the_undisturbed_layer's_highest_heavy_atom_Å": 0.3, "bonded_neighbours_Å": {"O112": "C111 1.22, Ru131 2.16", "Ru131": "C146 1.86, C144 1.88, C133 2.07, C135 2.16, C134 2.25, C132 2.26, O112 2.16", "C142": "O143 1.13"}, "bader_charges_e": {"O112": -1.21, "Ru131": 0.96, "C142": 1.21}, "gap_eV": {"r²SCAN+rVV10": 0.19, "HSE06-D3(BJ)": 0.8}, "dipole_e_Å": 0.26}, {"state": "the surface without what leaves", "energy_eV": 0.93, "lengths_Å": {"Ru131–O112": 2.16}, "height_of_its_Ru_above_the_undisturbed_layer's_highest_heavy_atom_Å": 0.3, "bonded_neighbours_Å": {"O112": "C111 1.22, Ru131 2.16", "Ru131": "C146 1.86, C144 1.88, C133 2.07, C135 2.16, C134 2.25, C132 2.26, O112 2.16"}, "bader_charges_e": {"O112": -1.21, "Ru131": 0.96}, "gap_eV": {"r²SCAN+rVV10": 0.21, "HSE06-D3(BJ)": 0.83}, "dipole_e_Å": 0.31}], "notes_on_the_results": {"doubts": ["Its saddle wasn't followed down to the reactants and the products."]}}], "not_searched": ["The clean face's reaction Ru(tmm)(CO)₃ → C₇H₅O₃Ru* + H*, by C–H scission wasn't searched here."], "rates": {"celsius": [150, 250, 350], "gas_pressure_Pa": 10, "log10_collisions_with_a_site_per_second": [4.2, 4.2, 4.1], "the_whole_molecule": {"vibrations": "estimated", "entropy_of_adsorption_J_per_mol_K_at_250_C_and_1_bar": -184, "desorption": {"log10_prefactor_per_second_at_250_C": 17.6, "arrhenius_activation_energy_eV_at_250_C": {"r²SCAN+rVV10": 0.56, "optB88-vdW": 0.74, "HSE06-D3(BJ)": 0.65}, "log10_rate_constant_per_second": {"r²SCAN+rVV10": [10.9, 12.2, 13.0], "rev-vdW-DF2": [12.5, "at once", "at once"], "optB88-vdW": [8.7, 10.4, 11.5], "HSE06-D3(BJ)": [9.8, 11.3, 12.3], "spread": [3.8, null, null]}}, "log10_share_of_sites_taken_if_it_did_not_react": {"r²SCAN+rVV10": [-6.6, -8.0, -8.9], "rev-vdW-DF2": [-8.3, -9.4, -10.0], "optB88-vdW": [-4.5, -6.2, -7.4], "HSE06-D3(BJ)": [-5.6, -7.2, -8.2], "spread": [3.8, 3.2, 2.6]}}, "reactions": [{"equation": "O–H* + Ru(tmm)(CO)₃ → O–Ru(CO)₃(tmm·H)*", "note": "By r²SCAN+rVV10 at 150 °C its product mostly falls back, so its rate rests on the assumed further step, and would be higher if that is quicker.", "vibrations": "estimated", "over_its_transition_state_from_the_bound_molecule": {"log10_prefactor_per_second_at_250_C": 12.6, "log10_rate_constant_per_second": {"r²SCAN+rVV10": [-3.3, -0.3, 1.8], "rev-vdW-DF2": [-3.5, -0.5, 1.6], "optB88-vdW": [-2.8, 0.1, 2.1], "HSE06-D3(BJ)": [-5.6, -2.1, 0.2], "spread": [2.8, 2.2, 1.9]}}, "log10_rate_per_site_per_second_if_it_were_the_only_reaction": {"r²SCAN+rVV10": [-18.9, -18.0, -17.4], "rev-vdW-DF2": [-22.9, -21.3, -20.1], "optB88-vdW": [-17.3, -16.7, -16.3], "HSE06-D3(BJ)": [-21.4, -20.0, -19.1], "spread": [5.6, 4.6, 3.8]}}, {"equation": "Ru(tmm)(CO)₃ → Ru(tmm)(CO)₂* + CO"}, {"equation": "[C₂H₃O₂]* + Ru(tmm)(CO)₃ → [C₂H₃O₂]Ru(tmm)(CO)₂* + CO, where the inhibitor's group is in square brackets", "vibrations": "estimated", "over_its_transition_state_from_the_bound_molecule": {"log10_prefactor_per_second_at_250_C": 13.7, "log10_rate_constant_per_second": {"r²SCAN+rVV10": [-9.1, -4.7, -1.8], "rev-vdW-DF2": [-9.1, -4.8, -1.8], "optB88-vdW": [-8.3, -4.1, -1.2], "HSE06-D3(BJ)": [-10.0, -5.5, -2.4], "spread": [1.7, 1.4, 1.2]}}, "log10_rate_per_site_per_second_if_it_were_the_only_reaction": {"r²SCAN+rVV10": [-15.7, -12.7, -10.6], "rev-vdW-DF2": [-17.5, -14.1, -11.8], "optB88-vdW": [-12.8, -10.3, -8.6], "HSE06-D3(BJ)": [-15.7, -12.7, -10.6], "spread": [4.7, 3.8, 3.2]}}]}, "notes_on_the_results": {"doubts": ["D3's coefficients for W switch near these structures, by a step of about 0.13 eV for each such atom, so HSE06-D3(BJ)'s values are less sure."]}}, "on_the_layer_with_one_molecule_missing": {"doubts": ["Some of these results are doubtful; see the notes after them."], "the_layer_alone": {"room_above_the_roomiest_site_Å": 4.5, "gap_eV": {"r²SCAN+rVV10": 1.97, "HSE06-D3(BJ)": 3.08}, "band_edges_from_the_vacuum_eV": {"r²SCAN+rVV10": {"highest_filled": -7.08, "lowest_empty": -5.1}, "HSE06-D3(BJ)": {"highest_filled": -8.0, "lowest_empty": -4.91}}, "dipole_e_Å": 0.58}, "binding": {"value": {"quantity": "adsorption energy of the whole precursor, which is negative where it binds", "eV": {"r²SCAN+rVV10": -0.78, "HSE06-D3(BJ)": -0.9, "optB88-vdW": -0.95, "rev-vdW-DF2": -0.65, "r²SCAN+rVV10 in VASP": -0.79}, "agreement": "The slab's 4 methods with dispersion agree on the sign, and span 0.30 eV, or 38% of r²SCAN+rVV10's value."}, "held_by": "no bond or hydrogen bond, going by distances", "shortest_distances_Å": {"its H to an inhibitor's O": 2.36}, "height_of_its_Ru_above_the_undisturbed_layer's_highest_heavy_atom_Å": 1.0, "bader_charge_of_the_bound_molecule_e": 0.02, "notes": ["HSE06-D3(BJ)'s values are less sure, since the program warned of the bound precursor and the layer alone (dispersion reference change)."]}, "reactions": [{"sort": "addition of the face's O–H to its tmm ligand and its Ru", "equation": "O–H* + Ru(tmm)(CO)₃ → O–Ru(CO)₃(tmm·H)*"}, {"sort": "loss of its CO to the gas", "equation": "Ru(tmm)(CO)₃ → Ru(tmm)(CO)₂* + CO"}, {"sort": "an attack at a lone pair of the inhibitor's O", "equation": "[C₂H₃O₂]* + Ru(tmm)(CO)₃ → [C₂H₃O₂]Ru(tmm)(CO)₂* + CO", "outcome": "DFT converged a saddle. On the way in between the inhibitors, the potential found no hump that lay above both its own top of the reaction and a level 1.1 eV under the gas.", "doubts": ["Some of these results are doubtful; see the notes after them."], "values": [{"quantity": "energy of the saddle, from the layer and the gas apart", "eV": {"r²SCAN+rVV10": 1.26, "HSE06-D3(BJ)": 1.29, "optB88-vdW": 1.07, "rev-vdW-DF2": 1.37, "r²SCAN+rVV10 in VASP": 1.26}, "agreement": "The slab's 4 methods with dispersion agree on the sign, and span 0.30 eV, or 24% of r²SCAN+rVV10's value."}, {"quantity": "barrier, from the bound precursor to the saddle", "eV": {"r²SCAN+rVV10": 2.04, "HSE06-D3(BJ)": 2.19, "optB88-vdW": 2.02, "rev-vdW-DF2": 2.02, "r²SCAN+rVV10 in VASP": 2.04}, "agreement": "The slab's 4 methods with dispersion span 0.17 eV, or 8% of r²SCAN+rVV10's value."}, {"quantity": "reaction energy with all the products on the surface, from the layer and the gas apart", "eV": {"r²SCAN+rVV10": 0.72, "HSE06-D3(BJ)": 0.63, "optB88-vdW": 0.48, "rev-vdW-DF2": 0.83, "r²SCAN+rVV10 in VASP": 0.72}, "agreement": "The slab's 4 methods with dispersion agree on the sign, and span 0.35 eV, or 49% of r²SCAN+rVV10's value."}, {"quantity": "reaction energy with its last product in the gas, from the layer and the gas apart", "eV": {"r²SCAN+rVV10": 1.0, "HSE06-D3(BJ)": 0.96, "optB88-vdW": 0.83, "rev-vdW-DF2": 1.08, "r²SCAN+rVV10 in VASP": 1.0}, "agreement": "The slab's 4 methods with dispersion agree on the sign, and span 0.25 eV, or 25% of r²SCAN+rVV10's value."}], "notes": ["HSE06-D3(BJ)'s values are less sure, since the program warned of the reaction's top, the products on the surface, the surface without what leaves and the layer alone (dispersion reference change)."], "states": [{"state": "the reaction's top", "energy_eV": 1.26, "lengths_Å": {"Ru126–O107": 2.63, "Ru126–C137": 2.76}, "height_of_its_Ru_above_the_undisturbed_layer's_highest_heavy_atom_Å": 1.6, "bonded_neighbours_Å": {"O107": "C106 1.21", "Ru126": "C139 1.88, C141 1.88, C128 2.07, C130 2.13, C127 2.27, C129 2.29", "C137": "O138 1.13"}, "bader_charges_e": {"O107": -1.19, "Ru126": 0.89, "C137": 1.16}, "gap_eV": {"r²SCAN+rVV10": 0.21, "HSE06-D3(BJ)": 0.79}, "dipole_e_Å": 0.45}, {"state": "the products on the surface", "energy_eV": 0.72, "lengths_Å": {"Ru126–O107": 2.21, "Ru126–C137": 7.08}, "height_of_its_Ru_above_the_undisturbed_layer's_highest_heavy_atom_Å": 1.0, "bonded_neighbours_Å": {"O107": "C106 1.22, Ru126 2.21", "Ru126": "C141 1.88, C139 1.88, C128 2.07, C130 2.15, C129 2.26, C127 2.26, O107 2.21", "C137": "O138 1.13"}, "bader_charges_e": {"O107": -1.2, "Ru126": 0.93, "C137": 1.21}, "gap_eV": {"r²SCAN+rVV10": 0.34, "HSE06-D3(BJ)": 0.97}, "dipole_e_Å": 0.33}, {"state": "the surface without what leaves", "energy_eV": 1.0, "lengths_Å": {"Ru126–O107": 2.21}, "height_of_its_Ru_above_the_undisturbed_layer's_highest_heavy_atom_Å": 1.1, "bonded_neighbours_Å": {"O107": "C106 1.22, Ru126 2.21", "Ru126": "C141 1.88, C139 1.88, C128 2.07, C130 2.15, C127 2.25, C129 2.26, O107 2.21"}, "bader_charges_e": {"O107": -1.2, "Ru126": 0.93}, "gap_eV": {"r²SCAN+rVV10": 0.31, "HSE06-D3(BJ)": 0.94}, "dipole_e_Å": 0.3}], "notes_on_the_results": {"doubts": ["Its saddle wasn't followed down to the reactants and the products."]}}], "not_searched": ["The clean face's reaction Ru(tmm)(CO)₃ → C₇H₅O₃Ru* + H*, by C–H scission wasn't searched here."], "rates": {"celsius": [150, 250, 350], "gas_pressure_Pa": 10, "log10_collisions_with_a_site_per_second": [4.2, 4.2, 4.1], "the_whole_molecule": {"vibrations": "estimated", "entropy_of_adsorption_J_per_mol_K_at_250_C_and_1_bar": -184, "desorption": {"log10_prefactor_per_second_at_250_C": 17.6, "arrhenius_activation_energy_eV_at_250_C": {"r²SCAN+rVV10": 0.67, "rev-vdW-DF2": 0.53, "optB88-vdW": 0.84, "HSE06-D3(BJ)": 0.79}, "log10_rate_constant_per_second": {"r²SCAN+rVV10": [9.6, 11.1, 12.1], "rev-vdW-DF2": [11.2, 12.4, "at once"], "optB88-vdW": [7.6, 9.5, 10.8], "HSE06-D3(BJ)": [8.2, 10.0, 11.2], "spread": [3.6, 2.9, null]}}, "log10_share_of_sites_taken_if_it_did_not_react": {"r²SCAN+rVV10": [-5.3, -6.9, -8.0], "rev-vdW-DF2": [-6.9, -8.2, -9.1], "optB88-vdW": [-3.3, -5.3, -6.6], "HSE06-D3(BJ)": [-3.9, -5.8, -7.0], "spread": [3.6, 2.9, 2.5]}}, "reactions": [{"equation": "O–H* + Ru(tmm)(CO)₃ → O–Ru(CO)₃(tmm·H)*"}, {"equation": "Ru(tmm)(CO)₃ → Ru(tmm)(CO)₂* + CO"}, {"equation": "[C₂H₃O₂]* + Ru(tmm)(CO)₃ → [C₂H₃O₂]Ru(tmm)(CO)₂* + CO, where the inhibitor's group is in square brackets", "vibrations": "estimated", "over_its_transition_state_from_the_bound_molecule": {"log10_prefactor_per_second_at_250_C": 13.4, "log10_rate_constant_per_second": {"r²SCAN+rVV10": [-10.6, -6.0, -2.9], "rev-vdW-DF2": [-10.4, -5.9, -2.8], "optB88-vdW": [-10.4, -5.8, -2.7], "HSE06-D3(BJ)": [-12.4, -7.5, -4.1], "spread": [2.0, 1.7, 1.4]}}, "log10_rate_per_site_per_second_if_it_were_the_only_reaction": {"r²SCAN+rVV10": [-15.9, -13.0, -10.9], "rev-vdW-DF2": [-17.3, -14.1, -11.8], "optB88-vdW": [-13.7, -11.1, -9.4], "HSE06-D3(BJ)": [-16.4, -13.3, -11.2], "spread": [3.6, 3.0, 2.4]}}]}, "notes_on_the_results": {"doubts": ["D3's coefficients for W switch near these structures, by a step of about 0.13 eV for each such atom, so HSE06-D3(BJ)'s values are less sure."]}}, "run_times": ["annealing of the layer with the learned potential PET-MAD and D3(BJ), 2 runs (125 to 130 atoms): 244 to 392 s each on 16 vCPUs (AMD EPYC, Intel Xeon).", "search for the precursor's poses on the layer with the learned potential PET-MAD and D3(BJ), 2 runs (142 to 147 atoms): 641 to 859 s each on 16 vCPUs (AMD EPYC, Intel Xeon).", "search for the precursor's reaction in the layer with the learned potential PET-MAD and D3(BJ), 6 runs (142 to 147 atoms): 2,619 to 4,088 s each on 16 vCPUs (AMD EPYC, Intel Xeon).", "r²SCAN+rVV10 relaxation of a molecule in our DFT code, with the learned potential PET-MAD choosing the steps, 2 runs (2 to 17 atoms): 14 to 42 s each on 8 vCPUs (AMD EPYC).", "r²SCAN+rVV10 single point of a molecule in our DFT code, with a search for lower electronic states, 2 runs (2 to 17 atoms): 18 to 45 s each on 8 vCPUs (AMD EPYC).", "r²SCAN+rVV10 relaxation in our DFT code, with the learned potential PET-MAD choosing the steps, 28 runs (125 to 147 atoms): 67 to 1,159 s each on 16 vCPUs (AMD EPYC, Intel Xeon).", "anneals by molecular dynamics, and relaxations with a learned potential, and not DFT, 10 runs (142 to 147 atoms): 46 to 126 s each on one shared H100.", "r²SCAN+rVV10 single point in our DFT code, with a search for lower electronic states, 21 runs (125 to 147 atoms): 95 to 952 s each on 16 vCPUs (AMD EPYC, Intel Xeon).", "r²SCAN+rVV10 search for a saddle in our DFT code, with the learned potential PET-MAD choosing the steps, 10 runs (142 to 147 atoms): 350 to 1,468 s each on 16 vCPUs (AMD EPYC, Intel Xeon).", "rev-vdW-DF2 single point in our DFT code, with a search for lower electronic states, 3 runs (125 to 130 atoms): 54 to 217 s each on 16 vCPUs (AMD EPYC, Intel Xeon).", "optB88-vdW single point in our DFT code, with a search for lower electronic states, 3 runs (125 to 130 atoms): 55 to 141 s each on 16 vCPUs (AMD EPYC, Intel Xeon).", "HSE06-D3(BJ) single point in our DFT code, with a search for lower electronic states, 3 runs (125 to 130 atoms): 386 to 1,028 s each on 16 vCPUs (AMD EPYC, Intel Xeon).", "rev-vdW-DF2 single point of a molecule in our DFT code, with a search for lower electronic states, 2 runs (2 to 17 atoms): 12 to 36 s each on 8 vCPUs (AMD EPYC).", "optB88-vdW single point of a molecule in our DFT code, with a search for lower electronic states, 2 runs (2 to 17 atoms): 10 to 38 s each on 8 vCPUs (AMD EPYC).", "HSE06-D3(BJ) single point of a molecule in our DFT code, with a search for lower electronic states (17 atoms): 16 s on one H200.", "HSE06-D3(BJ) single point of a molecule in our DFT code, with a search for lower electronic states (2 atoms): 11 s on 8 vCPUs (AMD EPYC).", "rev-vdW-DF2 single points on 9 structures in our DFT code, with a search for lower electronic states, 2 runs (142 to 147 atoms): 542 to 548 s each on 16 vCPUs (AMD EPYC).", "optB88-vdW single points on 9 structures in our DFT code, with a search for lower electronic states, 2 runs (142 to 147 atoms): 603 to 754 s each on 16 vCPUs (AMD EPYC, Intel Xeon).", "HSE06-D3(BJ) single points on 9 structures in our DFT code, with a search for lower electronic states, 2 runs (142 to 147 atoms): 4,050 to 10,725 s each on 16 vCPUs (AMD EPYC, Intel Xeon)."]}